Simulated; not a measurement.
{"formula": "(ClO2)GeF5", "space_group": "C222_1", "property": "piezoelectric response", "method": {"name": "r²SCAN+rVV10, from the Berry phases and stresses of strained cells, the Born charges and the vibrations at Γ, at 0 K, with the response to a field in r²SCAN", "program": "dft", "known_error": "In our tests of r²SCAN on three crystals like wurtzite, d₃₃ was 2 to 20% from the measured one, and a soft crystal's coefficients, or those whose electrons' and atoms' parts largely cancel, can be much further off."}, "notes": ["The remaining notes are on the crystal's structure and ground state.", "The gap of a halide in r²SCAN+rVV10 is typically 25 to 35% too narrow, by our tests."], "caution": "Some of these results are doubtful; see the notes after them.", "structure": {"cell": {"a": 7.408, "b": 14.515, "c": 8.811}, "sites": [["Ge", "8c", 0.1153, 0.1155, 0.433], ["Cl", "4b", 0, 0.3879, 0.25], ["Cl", "4b", 0, 0.725, 0.25], ["O", "8c", 0.0693, 0.3244, 0.6249], ["O", "8c", 0.0928, 0.4369, 0.3643], ["F", "4a", 0.9755, 0, 0], ["F", "4b", 0, 0.0805, 0.25], ["F", "8c", 0.087, 0.1622, 0.0026], ["F", "8c", 0.1844, 0.2213, 0.3472], ["F", "8c", 0.1952, 0.4429, 0.8667], ["F", "8c", 0.2211, 0.1394, 0.6131]], "relaxed_in": "r²SCAN+rVV10", "starting_structure": "a calculated one from the Materials Project"}, "values": {"largest_longitudinal_e_C_per_m2": null, "largest_longitudinal_d_pC_per_N": null, "largest_shear_d_pC_per_N": null, "size_of_hydrostatic_d_pC_per_N": null, "largest_longitudinal_g_mV_m_per_N": null, "largest_thickness_coupling_k2_percent": null, "largest_shear_thickness_coupling_k2_percent": null, "largest_clamped_film_e31f_C_per_m2": null, "largest_harvesting_figure_GPa": null, "e_C_per_m2": null, "d_pC_per_N": null}, "ground_state": {"method": "r²SCAN+rVV10", "program": "dft", "energy_above_hull_meV_per_atom": 0, "magnetic_order": "none"}, "notes_on_the_results": {"notes": ["No reliable coefficients were found. The lowest vibration at Γ has a frequency of 16i cm⁻¹, which is within its error of zero, so the calculation can't tell whether the crystal would distort. That vibration's kinetic energy is 76% Cl and 14% F."]}, "run_times": {"this_property": ["r²SCAN+rVV10 finite-difference Γ-point phonons with their ground state (36 atoms, 36 k-points): 12 min on 16 vCPUs (Intel Xeon).", "r²SCAN DFPT permittivity and Born charges with their ground state (36 atoms, 36 k-points, further k-points of its own for the field's response): 82 s on 16 vCPUs (Intel Xeon).", "Together these used 3.5 vCPU-hours."]}}